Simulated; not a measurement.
{"formula": "La5Si2P2", "space_group": "Cmce", "property": "orbital make-up of the electronic states", "method": {"name": "r²SCAN+rVV10, with Löwdin's projections of the states", "program": "our DFT code", "known_error": "In our tests on 61 crystals, our DFT code and VASP agreed within 0.05 eV on a centre and 1 point on a share nine times in ten, but another choice of orbitals often changes a share by 10 to 60% of itself, and typically moves a centre by 0.1 eV, or by 0.3 for an early metal's d and 0.7 for a metal's p."}, "notes": ["Our DFT code projects the states on free atoms' orbitals, made orthogonal by Löwdin's method, and our own script averages over energy, so counts and shares are approximate.", "A shell's centre is the mean energy of the middle 80% of its filled states, over all its element's atoms, and its marks are the means around their 10% and 90% points. Its count includes its share of the bonds, so a formally empty shell has one too.", "Energies are from the Fermi level, and states are counted down to −12 eV, or −17 for La 5d, Si 3p and P 3p. A shell may have gaps between its marks, so its centre is a mean and needn't be a level. Weight in a distant band can pull a mark far out, and the centre too.", "Densities of states are of both spins, and are converged to about 5%, except beside narrow peaks and in dips. Those at the Fermi level are averaged over about 0.1 eV, so beside a steep edge they take in its tail.", "The rest of the states lies in shells that aren't named, such as most elements' outer s, or in no orbital, as between the atoms. Most metals' empty p shells aren't projected on, so their neighbours' counts and shares take in part of that weight.", "The d shell of La is wide enough to take in part of the neighbours' states, so its weight in the filled states and at the Fermi level can be too high.", "The f shell of La is empty in the free atom, so its count is mixed in from other states, and its weight in the filled states and at the Fermi level depends much on the projection."], "caution": "The crystal's structure or ground state is in some doubt; see the notes after the results.", "structure": {"cell": {"a": 15.098, "b": 7.925, "c": 8.039}, "sites": [["La", "4a", 0, 0, 0], ["La", "16g", 0.1428, 0.1762, 0.3305], ["Si", "8f", 0, 0.1107, 0.6109], ["P", "8d", 0.2, 0, 0]], "relaxed_in": "r²SCAN+rVV10", "starting_structure": "a calculated one from the Alexandria database"}, "values": {"filled_shells": {"La 5d": {"electrons_per_atom": 2.1, "centre_eV": null, "lower_mark_eV": null, "upper_mark_eV": -0.2}, "La 4f": {"electrons_per_atom": 0.2, "centre_eV": -1.78, "lower_mark_eV": -4.7, "upper_mark_eV": -0.2}, "Si 3p": {"electrons_per_atom": 2.9, "centre_eV": -2.03, "lower_mark_eV": -4.2, "upper_mark_eV": -1.0}, "P 3p": {"electrons_per_atom": 3.8, "centre_eV": -2.69, "lower_mark_eV": -3.5, "upper_mark_eV": -1.8}}, "states_at_the_fermi_level_per_eV_per_atom": 0.84, "mean_states_per_eV_per_atom_in_ranges_from_the_fermi_level": {"−1.5 to 0 eV": 0.5, "−0.3 to 0 eV": 0.85, "0 to 0.3 eV": 0.7, "0 to 1.5 eV": 0.84}, "shares_at_the_fermi_level_percent": {"La 5d": 81, "La 4f": 6, "Si 3p": 5, "P 3p": 2, "the rest": 5}, "states_at_the_fermi_level_per_eV_per_atom_of_its_element": {"La 5d": 1.22, "La 4f": 0.093, "Si 3p": 0.21, "P 3p": 0.083}}, "ground_state": {"method": "r²SCAN+rVV10", "program": "our DFT code", "energy_above_hull_meV_per_atom": 14, "magnetic_order": "ferromagnetic", "kind_of_order_is_decided_in_this_method": false}, "notes_on_the_results": {"notes": ["Part of La 5d lies far down, among the s bands, which pull its lower mark down to −6.9 eV, and can pull its centre too, which comes out at −2.18 eV, so neither is given as a value.", "Within 1.5 eV of the Fermi level the density of states, per eV and atom and averaged over about 0.1 eV, is highest (1.40) at the upper end of that range. Within 1.5 eV of the Fermi level it is lowest (0.11) at −0.60 eV.", "The remaining notes are on the crystal's structure and ground state.", "The magnetic order is undecided, since the lowest states are too close to rank with confidence. DFT often gives a metal weak moments that the real one lacks, so this one's may not be real."]}, "run_times": {"this_property": ["Our DFT code, r²SCAN+rVV10 single point with density of states, 2 runs (18 atoms, 800-point k-mesh for the density of states, spin-polarised): 2.9 min (5×5×5 k-mesh) and 4.3 min (448 k-points) on 16 vCPUs (AMD EPYC)."]}}